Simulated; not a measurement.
{"formula": "Sc2MnRh3", "space_group": "Cmmm", "property": "relaxed structure and formation energy", "method": {"name": "r²SCAN", "program": "dft", "known_error": "On magnetic metals in our tests, it missed measured formation enthalpies by 0.08 eV per atom and volumes by 2% on average. Its competing phases and elements may have used any of our builds. Put on one zero, their energies agreed within 0.13 meV per atom in nine of ten, but about one magnetic run in fifty ended in another state."}, "notes": ["A learned potential took the relaxation's first steps, and DFT finished it. No distortion of lower symmetry was looked for, except any that an order of spins or orbitals brings, so the crystal may be unstable against one.", "The hull is built from a list of measured and predicted phases of these elements, in the same method. Most of those were relaxed by a learned potential and then loosely by DFT, which in a few left the potential's cell as it was.", "In our tests the cohesive energies of 22 transition metals missed by 0.4 eV per atom on average, and a compound carries its elements' errors in proportion.", "The states at the Fermi level are averaged over about 0.1 eV.", "A label such as Rh1 counts that element's sites, in the structure's order.", "The formation energy is relative to hcp Sc (ferromagnetic in r²SCAN, unlike the real metal; the moments lower that metal by about 40 meV per Sc atom), antiferromagnetic δ-Mn (lower in r²SCAN than its usual form) and fcc Rh.", "r²SCAN can give a metal moments that are too large, or that the real one lacks, and can choose the wrong order."], "structure": {"cell": {"a": 4.409, "b": 13.275, "c": 3.207}, "sites": [["Sc", "4i", 0, 0.3383, 0], ["Mn", "2a", 0, 0, 0], ["Rh", "2c", 0.5, 0, 0.5], ["Rh", "4j", 0, 0.1653, 0.5]], "relaxed_in": "r²SCAN", "before_relaxation": {"source": "a calculated one from the Alexandria database", "space_group": "Cmmm", "cell": {"a": 4.428, "b": 13.361, "c": 3.22}, "sites": [["Sc", "4i", 0, 0.3381, 0], ["Mn", "2a", 0, 0, 0], ["Rh", "2c", 0.5, 0, 0.5], ["Rh", "4j", 0, 0.1644, 0.5]]}}, "values": {"formation_energy_eV_per_atom": -0.893, "energy_above_hull_meV_per_atom": 12, "cohesive_energy_eV_per_atom": 5.49, "band_gap_eV": 0.0, "states_at_fermi_level_per_eV_per_atom": 0.29, "unenhanced_sommerfeld_coefficient_mJ_per_K2_per_mol_of_atoms": 0.67, "density_g_per_cm3": 8.03, "volume_Å3_per_atom": 15.64, "magnetic_order": "ferromagnetic", "kind_of_order_is_decided_in_this_method": true, "net_moment_μB_per_formula_unit": 4.54, "dimensions_of_bonding": 3, "is_polar": false, "nearest_neighbours_Å": {"Sc–Rh": 2.68, "Mn–Rh": 2.72}, "neighbours": {"Sc": "8 Rh (2 at 2.68, 4 at 2.73 and 2 at 2.80 Å), 2 Mn at 3.08 Å and 4 Sc (2 at 3.21 and 2 at 3.22 Å)", "Mn": "8 Rh (4 at 2.72 and 4 at 2.73 Å), 4 Sc at 3.08 Å and 2 Mn at 3.21 Å", "Rh1": "4 Sc at 2.68 Å, 4 Mn at 2.73 Å and 4 Rh at 3.11 Å", "Rh2": "2 Mn at 2.72 Å, 6 Sc (4 at 2.73 and 2 at 2.80 Å) and 6 Rh (2 at 3.11, 2 at 3.15 and 2 at 3.21 Å)"}, "lowest_mixture_of_other_formulas": [{"formula": "Sc3MnRh4", "space_group": "R-3m", "share_of_atoms": 0.667, "formation_energy_eV_per_atom": -0.945, "structure_is_by_analogy": true}, {"formula": "ScMnRh2", "space_group": "P4/mmm", "share_of_atoms": 0.333, "formation_energy_eV_per_atom": -0.796, "structure_is_from": "OQMD"}], "energy_above_that_mixture_meV_per_atom": 2}, "notes_on_the_results": {"notes": ["The crystal lies 12 meV per atom above another structure of this formula, one built by analogy with a form of Sc₂Rh₃Cd, in space group P-3m1. That structure has a formation energy of −0.905 eV per atom and 15.6 Å³ per atom, and is listed with 6 atoms in its primitive cell. On its own mesh of k-points, that structure's gap is zero in r²SCAN.", "The relaxed crystal is itself among the listed phases, one from Alexandria."]}, "run_times": {"relaxation_and_ground_state": ["The learned potential PET-OMat, first guess at the structure, which DFT may not use (6 atoms): 15 s on 4 vCPUs (AMD EPYC).", "r²SCAN single point, 16 runs (spin-polarised): from 12 s (6 atoms, 105 k-points) to 2.3 min (24 atoms, 96 k-points, light settings) on 4 vCPUs, summing to 10 min.", "r²SCAN single point (24 atoms, 96 k-points, spin-polarised, light settings): 14 s on 16 vCPUs (AMD EPYC).", "r²SCAN relaxation, 2 runs (spin-polarised): 17 s (6 atoms, 384 k-points, 5 steps) and 56 s (12 atoms, 192 k-points, 4 steps) on 4 vCPUs.", "r²SCAN relaxation (24 atoms, 240 k-points, spin-polarised, 4 steps): 56 s on 16 vCPUs (AMD EPYC).", "r²SCAN single point with band energies (6 atoms, 960 k-points, bands at 382 k-points, spin-polarised): 45 s on 4 vCPUs (Intel Xeon 6975P-C).", "Together these used 69 vCPU-minutes."]}}